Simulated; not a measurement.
{"formula": "Tl5SbS4Cl2", "space_group": "Amm2", "property": "relaxed structure and formation energy", "method": {"name": "r²SCAN+rVV10", "program": "our DFT code"}, "notes": ["A learned potential took the relaxation's first steps, and DFT finished it. No distortion of lower symmetry was looked for, except any that an order of spins or orbitals brings, so the crystal may be unstable against one.", "The values with spin–orbit coupling rest on a further run, with no atom moved. All the others leave it out. In our tests on six compounds, our DFT code and VASP differed by 0.01 eV per atom on average in the coupling's effect on the formation energy.", "The hull is built from a list of measured and predicted phases of these elements, in the same method. Most of those were relaxed by a learned potential and then loosely by DFT, which in a few left the potential's cell as it was.", "Without spin–orbit coupling, which lowers free atoms of Tl, Pb, Bi and Po, the cohesive energy is too high.", "A label such as Tl1 counts that element's sites, in the structure's order.", "Our list of phases has no other structure of this formula, so none was compared.", "Without spin–orbit coupling, the gap in r²SCAN+rVV10 of a halide of Tl or Pb is typically about 10% too narrow."], "caution": "Some of these results are doubtful; see the notes after them.", "values": {"formation_energy_eV_per_atom": -0.619, "energy_above_hull_meV_per_atom": 43, "cohesive_energy_eV_per_atom": 3.08, "band_gap_eV": 1.47, "gap_is_direct": false, "least_direct_gap_eV": 1.77, "density_g_per_cm3": 6.16, "volume_Å3_per_atom": 30.17, "magnetic_order": "none", "formation_energy_with_spin_orbit_eV_per_atom": -0.552, "band_gap_with_spin_orbit_eV": 1.39, "least_direct_gap_with_spin_orbit_eV": 1.67, "dimensions_of_bonding": 3, "is_polar": true, "nearest_neighbours_Å": {"Sb–S": 2.34, "Tl–S": 2.96, "Tl–Cl": 3.01}, "neighbours": {"Tl1": "2 S at 2.96 Å and 4 Cl (2 at 3.01 and 2 at 3.28 Å)", "Tl2": "4 S at 3.16 to 3.43 Å, 2 Cl at 3.20 and 3.27 Å and 1 Tl at 3.61 Å", "Sb": "4 S (2 at 2.34 and 2 at 2.35 Å) [SbS₄ tetrahedron, angles 107 to 114°]", "S1": "1 Sb at 2.35 Å and 5 Tl (1 at 2.96, 2 at 3.23 and 2 at 3.43 Å)", "S2": "1 Sb at 2.34 Å and 4 Tl (2 at 3.16 and 2 at 3.21 Å)", "Cl": "6 Tl at 3.01 to 3.28 Å"}, "shortest_distances_of_other_pairs_Å": {"Tl–Sb": 3.93}, "lowest_mixture_of_other_formulas": [{"formula": "Tl3SbS4", "space_group": "P-1", "share_of_atoms": 0.667, "formation_energy_eV_per_atom": -0.387, "structure_is_from": "the Materials Project"}, {"formula": "TlCl", "space_group": "Pm-3m", "share_of_atoms": 0.333, "formation_energy_eV_per_atom": -1.214, "structure_is_from": "the Materials Project"}], "energy_above_that_mixture_meV_per_atom": 43}, "structure": {"cell": {"a": 9.85, "b": 9.74, "c": 7.547}, "sites": [["Tl", "2a", 0, 0, 0], ["Tl", "8f", 0.2532, 0.1851, 0.4156], ["Sb", "2b", 0.5, 0, 0.8638], ["S", "4c", 0.2996, 0, 0.0333], ["S", "4e", 0.5, 0.1999, 0.6927], ["Cl", "4d", 0, 0.1993, 0.6959]], "relaxed_in": "r²SCAN+rVV10", "before_relaxation": {"source": "a calculated one from the Alexandria database", "space_group": "Amm2", "cell": {"a": 9.917, "b": 10.083, "c": 7.96}, "sites": [["Tl", "2a", 0, 0, 0], ["Tl", "8f", 0.2573, 0.1917, 0.483], ["Sb", "2b", 0.5, 0, 0.9366], ["S", "4c", 0.3013, 0, 0.1022], ["S", "4e", 0.5, 0.1938, 0.7694], ["Cl", "4d", 0, 0.2317, 0.7448]]}}, "notes_on_the_results": {"notes": ["The crystal's relaxation moved far from the starting structure.", "Through its 2 S and 4 Cl, Tl1 shares faces with 4 Tl, edges with 4 Tl, and corners with 8 Tl (Tl–Cl–Tl 118 to 157°) and 2 Sb. Through its 4 S and 2 Cl, Tl2 shares faces with 3 Tl, edges with 3 Tl and 1 Sb, and corners with 9 Tl (Tl–S/Cl–Tl 63 to 161°) and 2 Sb. Through its 4 S, Sb shares edges with 4 Tl, and corners with 10 Tl.", "The formation energy is relative to hcp Tl, rhombohedral Sb, orthorhombic S₈ and Cl₂ molecules.", "No moments survive from a start with parallel spins.", "The band gap is indirect, from the zone-boundary point k = (0, 1, 0) to a point near k = (0.5, 0.01, 0.46). The least direct gap lies at the zone-boundary point k = (0, 1, 0). Here k is in the reciprocal axes of the conventional cell."], "on_the_method": {"known_error": "On compounds with a large volume per atom in our tests, it missed measured formation enthalpies by 0.06 eV per atom and volumes by 1.7% on average. Its competing phases and elements may have used any of our builds. Put on one zero, their energies agreed within 0.13 meV per atom in nine of ten, but about one magnetic run in fifty ended in another state."}}, "run_times": {"relaxation_and_ground_state": ["The learned potential PET-MAD, first guess at the structure, which DFT may not use (12 atoms): 12 s on 4 vCPUs (Intel Xeon).", "Our DFT code, r²SCAN+rVV10 single point, 2 runs (12 atoms): 17 s (18 k-points) and 41 s (32 k-points, spin-polarised) on 4 vCPUs (Intel Xeon).", "Our DFT code, r²SCAN+rVV10 relaxation, 2 runs (12 atoms): 13 s (32 k-points, 11 steps) and 16 s (108 k-points, 2 steps) on 16 vCPUs (Intel Xeon).", "Our DFT code, r²SCAN+rVV10 single point with band energies, 2 runs (12 atoms, 32 k-points): 10 s (bands at 29 k-points) and 23 s (bands at 55 k-points) on 16 vCPUs (Intel Xeon).", "Our DFT code, r²SCAN+rVV10 single point with band energies, 2 runs (12 atoms, 32 k-points, bands at 10 k-points): 23 to 26 s each on 4 vCPUs (Intel Xeon).", "Our DFT code, r²SCAN+rVV10+SOC single point with band energies (12 atoms, 18 k-points, bands at 11 k-points): 21 s on 16 vCPUs (Intel Xeon).", "Together these used 30 vCPU-minutes."]}}